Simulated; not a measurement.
{"formula": "SnGe7Te8", "space_group": "R3m", "property": "thermal expansion", "method": {"name": "the quasi-harmonic approximation to first order (Grüneisen's relation), by finite displacements in r²SCAN+rVV10", "program": "The DFT code for the forces and stresses, with our own scripts for the phonons and their sums", "known_error": "In our test of r²SCAN on 31 insulators without moments, mostly simple and all bonded in three dimensions, the mean coefficient near 300 K was typically 9% from the measured one, and nine in ten were within 20%, while the seven whose axes were compared, all uniaxial, were typically 1 × 10⁻⁶/K off along an axis and 4 at worst, which a crystal that expands more may exceed."}, "notes": ["The phonons are frozen waves at 3 special wavevectors, in supercells of up to 32 atoms, with the crystal pulled and pushed by up to 0.8%.", "The modes and the stiffness are kept as at 0 K, so above 300 K a real crystal's coefficient usually rises further than these do.", "The full quasi-harmonic approximation, which lets the crystal soften as it swells, tends to overshoot in insulators. Here the full approximation takes each frequency as a straight line in the strain. In our test on seven cubic crystals, a fifth to a third of its rise over the first-order value came from that simplification.", "The listed modes are at the volume of 0 K, and their Grüneisen parameters are for pressure from all sides. A single mode's is less sure than a group's, above all at a low frequency.", "Left out are defects, melting and other changes of phase, and any anharmonicity beyond the modes' shift with strain.", "A mean coefficient is over the directions, and at one temperature unless a range is named. The bulk moduli are Reuss's bound. Those at 0 and 300 K are the static lattice's at those temperatures' volumes, so they have only the softening that comes from swelling. The modes are grouped by frequency, and their Grüneisen parameters are weighted by heat capacity. Those, the thermal pressures and any compliances are at the volume of 0 K with zero-point motion, and the mean coefficient is the thermal pressure over three times the modulus there.", "Wavevectors q are in the reciprocal axes of the conventional cell.", "The values leave out spin–orbit coupling."], "caution": "Some of these results are doubtful; see the notes after them.", "values": {"mean_linear_expansion_at_300_K_1e-6_per_K": 13.7, "expansion_by_axis_at_300_K_1e-6_per_K": {"a": 17.5, "b": 17.5, "c": 6.2}, "thermal_pressure_by_axis_at_300_K_MPa_per_K": {"a": 2.1, "b": 2.1, "c": 1.0}, "compliances_at_0_K_per_TPa": {"S11 + S12": 11.0, "S13": -5.89, "S33": 30.9}, "mean_linear_expansion_by_temperature_1e-6_per_K": {"100 K": 12.5, "200 K": 13.5, "300 K": 13.7, "400 K": 13.8, "500 K": 13.8, "700 K": 13.8, "1000 K": 13.9, "1300 K": null}, "mean_linear_expansion_from_300_to_1000_K_1e-6_per_K": 13.8, "fully_quasi_harmonic_expansion_at_300_K_1e-6_per_K": 14.9, "mean_gruneisen_parameter_at_300_K": 0.96, "mean_frequency_by_third_of_the_modes_cm-1": {"lowest": 59, "middle": 100, "highest": 146}, "gruneisen_parameter_by_third_of_the_modes": {"lowest": 1.7, "middle": 1.0, "highest": 0.2}, "part_of_mean_expansion_by_third_of_the_modes_1e-6_per_K": {"lowest": 8.1, "middle": 4.9, "highest": 0.8}, "thermal_pressure_at_300_K_MPa_per_K": 1.4, "zero_point_swelling_percent_of_volume": 0.22, "volume_at_300_K_Å3_per_atom": 28.25, "density_at_300_K_g_per_cm3": 6.05, "static_bulk_modulus_GPa": 34, "bulk_modulus_at_0_K_GPa": 34, "bulk_modulus_at_300_K_GPa": 32, "heat_capacity_at_constant_pressure_at_300_K_J_per_K_mol_atoms": 24.7, "specific_heat_at_300_K_J_per_g_K": 0.24, "calculated_wavevectors": [{"at": "q = (0, 0, 3/2)", "percent_of_zone": 25.0, "modes_as_cm-1_and_gruneisen_parameter": [[43, 3.6], [43, 3.6], [45, 3.6], [45, 3.6], [56, 3.8], [59, 3.4], [60, 1.4], [60, 1.4], [60, 1.2], [63, 1.3], [64, 1.5], [64, 1.5], [68, 2.0], [68, 2.0], [69, 1.9], [71, 2.0], [74, 1.6], [74, 1.6], [79, 1.1], [83, 0.7], [83, 0.7], [86, 0.9], [86, 0.8], [86, 0.8], [118, 0.8], [118, 0.8], [119, 0.2], [122, 0.6], [122, 0.6], [125, -0.1], [127, 0.7], [127, 0.6], [127, 0.6], [128, 0.3], [128, 0.3], [130, 0.6], [133, 0.0], [133, 0.0], [135, 0.3], [135, 0.3], [156, 0.3], [159, 0.1], [159, 0.1], [160, 0.3], [161, 0.1], [161, 0.1], [175, 0.2], [178, 0.24]]}, {"at": "q = (1/2, 0, 1/2)", "percent_of_zone": 25.0, "modes_as_cm-1_and_gruneisen_parameter": [[50, 2.8], [51, 2.3], [52, 2.5], [52, 2.4], [54, 2.1], [54, 2.2], [59, 1.9], [60, 1.6], [62, 1.7], [63, 1.5], [64, 1.1], [64, 2.5], [68, 2.9], [70, 1.4], [70, 2.0], [71, 1.9], [73, 2.1], [74, 1.2], [76, 1.4], [76, 1.3], [81, 1.4], [81, 1.0], [84, 1.3], [84, 1.1], [118, 0.5], [119, 0.7], [119, 0.3], [121, 0.5], [122, 0.4], [123, 0.3], [125, 0.2], [127, 0.2], [128, 0.4], [129, 0.6], [131, 0.5], [134, 0.3], [134, 0.0], [135, 0.1], [139, 0.0], [142, 0.0], [153, 0.4], [154, 0.3], [156, 0.5], [158, 0.3], [162, 0.2], [165, 0.2], [169, 0.3], [172, 0.34]]}, {"at": "q = (0, 1/2, 1)", "percent_of_zone": 50.0, "modes_as_cm-1_and_gruneisen_parameter": [[38, 0.5], [39, 1.4], [40, 0.7], [42, 1.1], [49, 0.8], [54, 1.3], [58, 0.7], [59, 0.9], [61, 0.9], [63, 3.0], [64, 0.8], [67, 0.2], [69, 2.6], [72, 0.1], [78, 2.2], [78, 2.0], [79, 2.0], [80, 2.2], [81, 2.7], [84, 1.8], [86, 2.2], [91, 2.3], [95, 1.9], [96, 2.2], [102, -0.4], [105, 0.6], [109, 0.6], [110, 0.5], [116, 0.9], [119, 0.2], [120, -0.2], [120, -0.3], [122, 0.6], [125, -0.5], [128, -0.7], [134, 0.4], [135, -0.7], [135, -0.1], [136, 0.3], [138, 0.1], [144, 0.2], [150, 0.0], [152, 0.2], [156, -0.1], [158, 0.2], [160, 0.3], [165, 0.1], [169, 0.1]]}]}, "structure": {"cell": {"a": 8.415, "c": 21.837}, "sites": [["Sn", "3a", 0, 0, 0], ["Ge", "3a", 0, 0, 0.4979], ["Ge", "9b", 0.1672, 0.8328, 0.3267], ["Ge", "9b", 0.1662, 0.8338, 0.8279], ["Te", "3a", 0, 0, 0.2611], ["Te", "3a", 0, 0, 0.7614], ["Te", "9b", 0.1619, 0.8381, 0.5923], ["Te", "9b", 0.1685, 0.8315, 0.0964]], "relaxed_in": "r²SCAN+rVV10", "starting_structure": "an ordered model of a disordered alloy, made by putting other elements into a structure from the Materials Project or the Crystallography Open Database and relaxing it with the learned potential PET-OMat"}, "ground_state": {"method": "r²SCAN+rVV10", "program": "dft", "energy_above_hull_meV_per_atom": 30, "magnetic_order": "none"}, "notes_on_the_results": {"notes": ["As a check, a set that samples the zone more coarsely (2 special wavevectors, in supercells of up to 32 atoms) gives a mean coefficient of 13.9 × 10⁻⁶/K and a mean Grüneisen parameter of 0.98. Along an axis the two sets' coefficients differ by up to 1.2 × 10⁻⁶/K. Both sets were chosen by the learned potentials PET-OMAD and PET-MAD, which give 15.9 and 15.1 × 10⁻⁶/K for the mean coefficient, on structures that the potentials relaxed and DFT didn't.", "By 1300 K its length along an axis has changed by over 1.7%, beyond which this first-order theory isn't trusted. At face value, and if the crystal stays solid, its mean coefficient is 13.9 × 10⁻⁶/K at 1300 K, which isn't counted as a result.", "In the coarser set of wavevectors, the Grüneisen parameters of the groups of modes differ by up to 0.07, and their mean frequencies by up to 1%.", "Modes with a negative Grüneisen parameter cancel 3% of what the rest adds to the mean coefficient. In the coarser set that share is 3%.", "In DFT the crystal has no imaginary mode at the wavevectors that were calculated for these numbers, near the volume that zero-point motion gives it. It is stable throughout the zone in the learned potentials PET-OMAD, PET-MAD and PET-OMat, on structures that the potentials relaxed and DFT didn't.", "A separate calculation of its harmonic spectrum, by frozen waves, found no imaginary mode at its own wavevectors.", "The remaining notes are on the crystal's structure and ground state.", "In r²SCAN+rVV10, a gap as narrow as this crystal's is often half the real one, or less."]}, "run_times": {"this_property": ["The learned potential PET-OMAD, relaxation, and quasi-harmonic phonons in supercells (16-atom unit cell): 2.6 min on 4 vCPUs (AMD EPYC).", "The learned potential PET-MAD, relaxation, and quasi-harmonic phonons in supercells (16-atom unit cell): 3.0 min on 4 vCPUs (AMD EPYC).", "The learned potential PET-OMat, relaxation, and quasi-harmonic phonons in supercells (16-atom unit cell): 2.6 min on 4 vCPUs (AMD EPYC).", "r²SCAN+rVV10 single point, 304 runs: from 11 s (16 atoms, 5×5×5 k-mesh) to 3.1 min (32 atoms, 75 k-points) on 16 vCPUs, summing to 7.6 h.", "Together these used 122 vCPU-hours."]}}